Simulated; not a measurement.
{"material": "amorphous Ge₄₁As₂₀Sn₈Te₃₁", "nominal_atomic_percent": {"As": 20.0, "Ge": 41.0, "Sn": 8.0, "Te": 31.0}, "how_its_cells_were_made": "A learned potential (a NEP) cooled 6 melts of about 100 atoms (starting temperature 1200 K) at 0.7 K/ps, under 0.3 GPa, and another, PET-MAD, annealed them. VASP, in r²SCAN+rVV10 without spin, then relaxed each glass's atoms and volume at 0 K. The melts were cooled under a load, which was chosen to bring six trial glasses near their measured densities. So fast a quench leaves more disorder than a real glass has, and the composition may really crystallise or unmix.", "cell": "Number 3 of 6. One cell's values scatter about the glass's.", "atoms_in_the_cell": {"As": 20, "Ge": 41, "Sn": 8, "Te": 31}, "structure": {"method": "A learned potential's quench, last relaxed in r²SCAN+rVV10 by our DFT code.", "cubic_cell_side_angstrom": 14.199, "positions_angstrom": {"As": [[1.73, 7.89, 10.47], [5.55, 2.01, 2.79], [5.95, 6.43, 9.91], [8.71, 12.01, 13.36], [11.23, 1.19, 9.59], [9.9, 0.13, 7.69], [6.63, 8.52, 3.32], [3.74, 12.88, 8.12], [13.65, 2.29, 6.43], [7.02, 4.64, 14.01], [3.58, 13.8, 10.42], [13.65, 8.17, 11.45], [3.23, 7.34, 3.35], [11.54, 4.97, 11.47], [12.74, 7.58, 9.17], [9.7, 3.37, 6.84], [0.4, 5.21, 3.75], [8.02, 8.33, 1.33], [11.86, 12.87, 7.27], [13.79, 5.78, 12.03]], "Ge": [[1.82, 13.18, 6.46], [9.44, 5.49, 8.12], [12.39, 10.48, 6.07], [11.06, 13.33, 2.02], [3.57, 10.17, 0.26], [13.33, 13.73, 1.04], [8.94, 12.34, 8.66], [13.38, 12.25, 11.29], [11.85, 3.01, 8.0], [7.53, 8.27, 9.56], [1.76, 12.29, 11.36], [10.62, 10.84, 2.13], [2.73, 10.11, 10.62], [6.97, 0.51, 1.32], [6.51, 7.15, 13.76], [5.47, 4.28, 1.72], [13.67, 5.76, 0.3], [1.67, 6.1, 1.74], [8.28, 10.83, 1.27], [5.44, 6.29, 3.39], [9.26, 14.07, 0.49], [9.23, 5.56, 12.1], [11.18, 9.12, 7.97], [0.73, 0.82, 2.47], [9.01, 7.97, 4.86], [7.92, 4.95, 9.97], [2.22, 12.2, 13.86], [4.18, 10.47, 8.68], [10.87, 4.11, 4.77], [11.71, 5.31, 9.11], [13.09, 13.78, 9.26], [6.5, 10.53, 9.38], [12.52, 0.23, 5.53], [11.96, 2.27, 11.91], [0.63, 0.67, 7.88], [12.95, 7.01, 3.48], [2.17, 5.53, 5.64], [0.81, 7.56, 8.11], [4.38, 9.38, 2.52], [9.03, 7.89, 7.49], [4.57, 6.01, 7.77]], "Sn": [[1.91, 8.8, 5.63], [4.45, 2.92, 7.6], [7.14, 2.58, 4.98], [13.12, 2.92, 3.38], [5.35, 3.19, 12.21], [3.7, 14.16, 4.46], [3.92, 6.76, 12.45], [9.75, 4.21, 0.38]], "Te": [[13.75, 0.32, 12.73], [5.75, 0.49, 13.2], [13.85, 9.36, 3.74], [6.43, 5.47, 5.77], [2.87, 0.17, 1.02], [1.79, 8.28, 14.11], [4.9, 9.73, 12.19], [8.56, 8.14, 12.08], [5.6, 0.2, 6.92], [2.33, 1.82, 9.59], [8.74, 4.29, 3.23], [3.05, 4.24, 0.53], [6.42, 12.33, 2.43], [7.47, 11.03, 6.93], [0.94, 4.92, 7.97], [11.17, 11.14, 13.47], [10.61, 10.74, 9.95], [13.07, 3.22, 0.4], [7.05, 2.51, 9.86], [9.89, 10.59, 4.76], [10.37, 0.65, 4.11], [0.8, 10.92, 7.57], [11.45, 6.65, 5.54], [11.62, 7.16, 1.23], [9.46, 1.72, 12.81], [0.0, 12.98, 4.15], [4.76, 8.66, 6.88], [2.98, 2.99, 4.99], [7.17, 12.81, 10.49], [3.33, 11.1, 4.22], [0.02, 11.29, 0.71]]}}, "density": {"method": "The volume that VASP's r²SCAN+rVV10 gave after the learned potential's quench.", "known_error": "It was about 4% under the measured density in 32 chalcogenide glasses and films.", "g_per_cm3": 5.44}, "thermal_conductivity": {"method": "Calculated by the harmonic theory of Allen and Feldman, in r²SCAN+rVV10 without spin, by our plane-wave PAW DFT code. That relaxed the cell's atoms again at its volume, to 0.003 eV/Å, and found its force constants by perturbation theory, at 300 eV and Γ. They were interpolated to 4×4×4 wavevectors. The long-ranged forces of the Born charges are left out in this cell, where the filled and empty levels at that k-point, which may be a defect's, lie within 0.5 eV, and the levels there are smeared by 0.05 eV. A mode's diffusivity sums its couplings to the others by the heat flux, and we gave that sum's delta function a Gaussian's standard deviation of 0.37 meV, which is four spacings of the lower half of the modes. The modes have Bose–Einstein statistics, and the structure is frozen at every temperature. Anharmonicity, the long free paths of sound waves, any electrons' heat and a film's interfaces are left out.", "known_error": "It usually reads low, and it failed its check on changes. For about 35 chalcogenide glasses and films at room temperature, it gave a median of about 0.75 of the measured value, and 0.6 to 1.15 for eight in ten. Most bulk selenides read about 0.7, as did Ge₂Sb₂Te₅, the best-measured film, while one laboratory's films and two Te-rich glasses mostly read high. It followed the changes among bulk Ge–Ga–Se glasses, but among like tellurides it did worse than assuming none. Other temperatures are unchecked, and many such glasses soften or crystallise below 600 K.", "cautions": ["Some of these results are doubtful; see the notes after them."], "at_300_k_w_per_m_k": 0.188, "along_x_y_and_z_at_300_k_w_per_m_k": [0.175, 0.187, 0.201], "by_temperature_w_per_m_k": {"100 K": 0.171, "150 K": 0.181, "200 K": 0.185, "250 K": 0.186, "300 K": 0.188, "400 K": 0.189, "500 K": 0.189, "600 K": 0.189}, "notes_on_the_results": {"cautions": ["In this cell, some interpolated modes away from Γ are imaginary, and are left out."]}}, "run_times": ["r²SCAN+rVV10 relaxation, perturbation theory and Allen–Feldman sums in our DFT code (100 atoms): 844 s on 16 vCPUs (AMD EPYC)."]}